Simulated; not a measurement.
{"formula": "La3BeTiS7", "space_group": "P6_3", "property": "orbital make-up of the electronic states", "method": {"name": "r²SCAN, with Löwdin's projections of the states", "program": "our DFT code", "known_error": "In our tests on 61 crystals, our DFT code and VASP agreed within 0.05 eV on a centre and 1 point on a share nine times in ten, but another choice of orbitals often changes a share by 10 to 60% of itself, and typically moves a centre by 0.1 eV, or by 0.3 for an early metal's d and 0.7 for a metal's p."}, "notes": ["Our DFT code projects the states on free atoms' orbitals, made orthogonal by Löwdin's method, and our own script averages over energy, so counts and shares are approximate.", "A shell's centre is the mean energy of the middle 80% of its filled states, over all its element's atoms, and its marks are the means around their 10% and 90% points. Its count includes its share of the bonds, so a formally empty shell has one too.", "The shares of the highest filled and the lowest empty state are means over any states that are degenerate with them. Those within 0.3 eV can differ, since a flatter band nearby can outweigh that state.", "The rest of the states lies in shells that aren't named, such as most elements' outer s, or in no orbital, as between the atoms. Most metals' empty p shells aren't projected on, so their neighbours' counts and shares take in part of that weight.", "The d shell of La is wide enough to take in part of the neighbours' states, so its weight in the filled states can be too high.", "The f shell of La is empty in the free atom, so its count is mixed in from other states, and its weight in the filled states depends much on the projection.", "r²SCAN puts the empty f levels of La too low, so their share of the lowest empty states can be too high.", "The remaining notes are on the crystal's structure and ground state.", "r²SCAN can choose the wrong magnetic order, or give one to a crystal that really has none."], "caution": "The crystal's structure or ground state is in some doubt; see the notes after the results.", "structure": {"cell": {"a": 10.312, "c": 5.852}, "sites": [["La", "6c", 0.1368, 0.3916, 0], ["Be", "2b", "1/3", "2/3", 0.4119], ["Ti", "2a", 0, 0, 0.2741], ["S", "2b", "1/3", "2/3", 0.7673], ["S", "6c", 0.0771, 0.2232, 0.527], ["S", "6c", 0.115, 0.597, 0.2834]], "relaxed_in": "r²SCAN", "starting_structure": "a calculated one from the Materials Project"}, "values": {"filled_shells": {"La 5d": {"electrons_per_atom": 1.7, "centre_eV": null, "lower_mark_eV": null, "upper_mark_eV": -2.1}, "La 4f": {"electrons_per_atom": 0.2, "centre_eV": -2.54, "lower_mark_eV": -4.2, "upper_mark_eV": -1.6}, "Ti 3d": {"electrons_per_atom": 2.7, "centre_eV": -3.24, "lower_mark_eV": null, "upper_mark_eV": -0.3}, "S 3p": {"electrons_per_atom": 4.6, "centre_eV": -3.33, "lower_mark_eV": -5.1, "upper_mark_eV": -1.9}}, "shares_within_0.3_eV_of_the_valence_band_top_percent": {"Ti 3d": 72, "S 3p": 18, "La 5d": 5, "La 4f": 2, "the rest": 3}, "shares_within_0.3_eV_of_the_conduction_band_bottom_percent": {"Ti 3d": 70, "S 3p": 13, "La 5d": 9, "La 4f": 4, "the rest": 4}, "shares_of_the_highest_filled_state_percent": {"Ti 3d": 73, "S 3p": 16, "La 5d": 5, "La 4f": 2, "the rest": 3}, "shares_of_the_lowest_empty_state_percent": {"Ti 3d": 71, "S 3p": 11, "La 5d": 10, "La 4f": 4, "the rest": 4}}, "ground_state": {"method": "r²SCAN", "program": "our DFT code", "energy_above_hull_meV_per_atom": 33, "magnetic_order": "antiferromagnetic", "kind_of_order_is_decided_in_this_method": false}, "notes_on_the_results": {"notes": ["Part of La 5d lies far down, among the s bands, which pull its lower mark down to −12.5 eV, and can pull its centre too, which comes out at −4.49 eV, so neither is given as a value.", "Part of Ti 3d lies far down, among the s bands, which pull its lower mark down to −7.6 eV, so that isn't given as a value.", "Energies are from the valence-band top, and states are counted down to −12 eV, or −17 for La 5d, Ti 3d and S 3p. A shell may have gaps between its marks, so its centre is a mean and needn't be a level. Weight in a distant band can pull a mark far out, and the centre too.", "The remaining notes are on the crystal's structure and ground state.", "The magnetic order is undecided, since the states that were compared may fill their orbitals differently.", "In its magnetic order, a distortion shifts atoms by up to 0.01 Å, which is averaged out in the structure that is given.", "Calculated moments can open a gap as narrow as this crystal's in one that is really a metal, as r²SCAN's do in TaSe₂, though a real gap may also be wider."]}, "run_times": {"this_property": ["Our DFT code, r²SCAN single point with density of states (48 atoms, 45 k-points, 240-point k-mesh for the density of states, spin-polarised): 68 min on 16 vCPUs (Intel Xeon)."]}}